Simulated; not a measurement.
{"reaction": "ZrBr4 + HF → ZrFBr3 + HBr", "what": "Exchange of Br in zirconium tetrabromide with HF, in the gas", "about": "Each species is calculated as one uncharged molecule in vacuum, in its lowest form found, whatever its form in a real solid, liquid or vapour. Molecules are chosen to fill series, and some have never been made.", "series": ["Exchange of Br in MBr4 with HF, in the gas", "Exchange of X in ZrX4 with HF, in the gas", "Exchange of Br in ZrBr4 with a co-reactant, in the gas"], "method": {"program": "The DFT code, in Gaussian basis sets, with all electrons and scalar relativity (X2C).", "structures": "Shapes, conformers and spins were searched with the learned potential OrbMol-v2. The lowest few of each spin were then relaxed in PBE0-D3(BJ), which also gave the harmonic vibrations. That used x2c-TZVPPall on C and H, and the energies' basis on other atoms.", "energies": "Single points on those structures, each with a search for lower electronic states, in x2c-TZVPPall (quadruple zeta from K on) with added diffuse functions, and with no counterpoise correction. Open shells are unrestricted, and so is a singlet where that lowers it. Each species has the spin that is lowest in ωB97M-V, which is the main method. ωB97M(2) is a double hybrid.", "CCSD(T)": "On restricted Hartree–Fock orbitals, in x2c-TZVPPall, plus MP2's change on going to x2c-QZVPPall with added diffuse functions. Hf to Hg instead have cc-pwCVTZ-PP and cc-pwCVQZ-PP, with core potentials. The valence is correlated, with any shells just under it, and the rest is frozen. It isn't extrapolated to a complete basis.", "thermal_terms": "An ideal gas at 1 bar, of rigid rotors with PBE0-D3(BJ)'s unscaled harmonic vibrations. The entropy of modes under about 100 cm⁻¹ is damped by Grimme's formula. Only one conformer counts, so entropies and free energies of floppy molecules are rough. All the methods share these terms, and the spin–orbit shift.", "charges_and_bond_orders": "Intrinsic charges and spin populations come from the DFT code's own form of intrinsic atomic orbitals, and bond orders are Wiberg–Mayer indices in similar orbitals.", "spin_orbit_coupling": "Its shift is that of self-consistent two-component PBE0, in a triple-zeta basis with spin–orbit core potentials on heavy atoms. A light degenerate radical has its first-order lowering instead, and a free F, Cl or Br atom has its hydride's shift plus that lowering (an atom's from the DFT code's built-in PBE atom)."}, "check_against_measurements": "This reaction counts as unchecked, as the check had too few cases like it. On 30 measured exchange enthalpies (nearly all the mean, per ligand, of replacing all of a centre's halides, methyls or hydrides with HF or water), ωB97M-V is off by a mean of 5 kJ/mol (11%), and passes the marks that were set beforehand.", "check_of_the_search": "Of 139 random reactions that were searched again, with 2.5 times the effort and other random starts, 0 of 263 species and 2 of 32 saddles came out over 4 kJ/mol lower. The largest fall in a barrier was 41 kJ/mol (13%). The reaction enthalpies moved by a mean of 0.1 kJ/mol (0.04%). That leaves out 1 whose repeat hadn't ended.", "products_less_reactants": {"enthalpy_at_298_K_kJ_per_mol": {"ωB97M-V": -26.5, "PBE0-D3(BJ)": -15.1, "r²SCAN-D4": -23.8, "ωB97M(2)": -18.0, "CCSD(T)": -13.1}, "agreement": "The 5 values agree on its sign. They span 13 kJ/mol, or 51% of ωB97M-V's.", "its_parts_kJ_per_mol": {"ωB97M-V electronic energy": -19.5, "spin–orbit shift": 0.2, "PBE0-D3(BJ) zero-point energy": -5.7, "heating to 298 K": -1.5}, "PBE0-D3(BJ)_entropy_at_298_K_J_per_mol_K": 21, "ωB97M-V_Gibbs_energy_at_1_bar_kJ_per_mol": {"298 K": -33, "500 K": -38, "700 K": -43}, "D3(BJ)_dispersion's_part_of_PBE0's_value_kJ_per_mol": 5.8}, "barrier": {"path": "One step, in the reactant's spin, in which one molecule of the co-reactant binds to the centre, and passes a hydrogen to the leaving ligand's donor atom. No other mechanism was searched, and one may be faster. Any complex of the two reactants isn't calculated here. Where a Lewis acid meets a base such as NH3 or H2O, the barrier from their complex can be higher by 100 kJ/mol or more.", "search": "It's the lowest found in 16 tries with the learned potential OrbMol-v2, refined in PBE0-D3(BJ). It was followed downhill to both sides in PBE0-D3(BJ) too.", "check_against_measurements": "This kind of step is unchecked, as the check had no such case. A check on 9 measured activation energies (of β-hydride elimination from alkyls of B, Al and Ga, and of the decay of SiH4, Si2H6 and GeH4) missed its marks, as only 5 gave a saddle in PBE0. With ωB97M-V added for such saddles, 9 of the same cases give one, and ωB97M-V is off by a mean of 10 kJ/mol (6.3%), and most on Si2H6, whose saddle lies under its products. Its changes between like molecules are 83% off, and too few are clear for a verdict.", "from_the_separate_reactants_to_the_saddle_without_tunnelling": {"enthalpy_at_298_K_kJ_per_mol": {"ωB97M-V": 2.1, "PBE0-D3(BJ)": 2.5, "r²SCAN-D4": -9.0, "ωB97M(2)": 8.8, "CCSD(T)": 11.1}, "agreement": "The 5 values disagree on its sign. They span 20 kJ/mol.", "its_parts_kJ_per_mol": {"ωB97M-V electronic energy": 12.7, "spin–orbit shift": 0.2, "PBE0-D3(BJ) zero-point energy": -5.9, "heating to 298 K": -4.9}, "PBE0-D3(BJ)_entropy_at_298_K_J_per_mol_K": -126, "ωB97M-V_Gibbs_energy_at_1_bar_kJ_per_mol": {"298 K": 40, "500 K": 66, "700 K": 92}, "D3(BJ)_dispersion's_part_of_PBE0's_value_kJ_per_mol": -5.8}, "saddle_in_PBE0-D3(BJ)": {"imaginary_wavenumber_cm⁻¹": 495, "breaking": [{"bond": "F–H", "length_Å": 1.244, "order": 0.28}, {"bond": "Zr–Br", "length_Å": 2.855, "order": 0.39}], "forming": [{"bond": "Br–H", "length_Å": 1.611, "order": 0.59}, {"bond": "Zr–F", "length_Å": 2.068, "order": 0.47}], "moving_hydrogen's_intrinsic_charge_e": 0.29, "centre's_intrinsic_charge_e": 1.24, "atoms_Å": "Zr 0.000 0.000 0.000; Br -1.844 -1.399 -0.840; Br 1.978 -1.150 -0.935; Br -1.752 2.209 0.452; Br 0.308 -0.353 2.418; F 0.564 1.752 -0.942; H -0.432 2.325 -0.464"}}, "rates": {"method": "Transition-state theory for this one path, with no tunnelling or recrossing, for a free precursor molecule in 100 Pa of the co-reactant. It's capped where the step or its reverse would outrun the collisions of hard spheres 5 Å across. Where the two bind by over about 90 kJ/mol, most of the precursor can be held as their complex, and reacts more slowly than this. It's the forward rate alone, in the high-pressure limit, so a small molecule at a reactor's pressure can be far slower, and a surface far faster. The rates aren't checked against measurements, and an error of 10 kJ/mol changes one 8-fold at 300 °C. The methods share their entropies, whose error can be tenfold too, and isn't in the spread.", "200 °C": {"log10_of_the_rate_per_s": {"ωB97M-V": 3.1, "PBE0-D3(BJ)": 3.1, "r²SCAN-D4": 4.4, "ωB97M(2)": 2.4, "CCSD(T)": 2.1}, "spread_across_methods_in_powers_of_ten": 2.2, "in_ωB97M-V": {"set_by": "the saddle", "ΔH_kJ_per_mol": 2, "log10_of_the_prefactor_of_exp(−ΔH/RT)_per_s": 3.3}}, "300 °C": {"log10_of_the_rate_per_s": {"ωB97M-V": 3.2, "PBE0-D3(BJ)": 3.2, "r²SCAN-D4": 4.2, "ωB97M(2)": 2.6, "CCSD(T)": 2.4}, "spread_across_methods_in_powers_of_ten": 1.8, "in_ωB97M-V": {"set_by": "the saddle", "ΔH_kJ_per_mol": 2, "log10_of_the_prefactor_of_exp(−ΔH/RT)_per_s": 3.4}}, "400 °C": {"log10_of_the_rate_per_s": {"ωB97M-V": 3.3, "PBE0-D3(BJ)": 3.3, "r²SCAN-D4": 4.2, "ωB97M(2)": 2.8, "CCSD(T)": 2.6}, "spread_across_methods_in_powers_of_ten": 1.6, "in_ωB97M-V": {"set_by": "the saddle", "ΔH_kJ_per_mol": 2, "log10_of_the_prefactor_of_exp(−ΔH/RT)_per_s": 3.5}}}, "species": [{"species": "ZrBr4", "name": "zirconium tetrabromide", "formula": "Br4Zr", "spin": "singlet", "starts_relaxed": {"by the learned potential": 16, "by DFT, until clearly higher": 3}, "in_PBE0-D3(BJ)": {"bonds_to_the_centre": [{"ligand": "Br", "count": 4, "distances_Å": {"Zr–Br": 2.463}, "bond_order": 1.11, "relaxed_force_constant_N_per_m": 212, "ligand's_intrinsic_charge_e": -0.27}], "angles_degrees": {"Br–Zr–Br": [109, 110]}, "centre's_charge_e": {"intrinsic": 1.09, "Bader": 2.21}, "dipole_moment_D": 0.0, "highest_filled_level_eV": -8.85, "orbital_gap_eV": 6.05, "zero_point_energy_kJ_per_mol": 9.1, "entropy_at_298_K_J_per_mol_K": 397, "strongest_harmonic_infrared_bands_[cm⁻¹,km/mol]": [[317, 210]], "atoms_Å": "Zr 0.000 0.000 0.000; Br -1.632 -1.156 -1.437; Br 2.206 -0.006 -1.094; Br -0.729 2.323 0.368; Br 0.158 -1.164 2.164"}}, {"species": "HF", "name": "hydrogen fluoride", "formula": "HF", "smiles": "F", "spin": "singlet"}, {"species": "ZrFBr3", "name": "tribromofluorozirconium", "formula": "Br3FZr", "spin": "singlet", "starts_relaxed": {"by the learned potential": 16, "by DFT, until clearly higher": 3}, "in_PBE0-D3(BJ)": {"bonds_to_the_centre": [{"ligand": "F", "count": 1, "distances_Å": {"Zr–F": 1.871}, "bond_order": 0.91, "relaxed_force_constant_N_per_m": 426, "ligand's_intrinsic_charge_e": -0.44}, {"ligand": "Br", "count": 3, "distances_Å": {"Zr–Br": 2.472}, "bond_order": 1.08, "relaxed_force_constant_N_per_m": 210, "ligand's_intrinsic_charge_e": -0.3}], "angles_degrees": {"Br–Zr–Br": [110], "Br–Zr–F": [109]}, "centre's_charge_e": {"intrinsic": 1.34, "Bader": 2.37}, "dipole_moment_D": 0.15, "highest_filled_level_eV": -8.85, "orbital_gap_eV": 6.24, "zero_point_energy_kJ_per_mol": 12.3, "entropy_at_298_K_J_per_mol_K": 393, "strongest_harmonic_infrared_bands_[cm⁻¹,km/mol]": [[130, 3], [253, 6], [321, 169], [688, 139]], "atoms_Å": "Zr 0.000 0.000 0.000; F -0.153 1.334 -1.302; Br 1.179 0.920 1.968; Br 1.281 -1.898 -0.932; Br -2.260 -0.755 0.655"}}, {"species": "HBr", "name": "hydrogen bromide", "formula": "HBr", "smiles": "Br", "spin": "singlet"}], "run_times": ["search over shapes, conformers and spins, with the learned potential OrbMol-v2, 4 runs (2 to 5 atoms): 10 to 14 s each on 4 vCPUs (AMD EPYC).", "PBE0-D3(BJ) relaxations and vibrations, in the DFT code (5 atoms): 418 s on 8 vCPUs (AMD EPYC).", "single points in four functionals, with PBE0's charges and bond orders, in the DFT code, 2 runs (5 to 7 atoms): 113 to 158 s each on 8 vCPUs (AMD EPYC).", "PBE0-D3(BJ) relaxations and vibrations, in the DFT code, 3 runs (2 to 5 atoms): 4 to 888 s each on 4 vCPUs (AMD EPYC).", "single points in four functionals, with PBE0's charges and bond orders, in the DFT code, 3 runs (2 to 5 atoms): 9 to 130 s each on 4 vCPUs (AMD EPYC).", "PBE0 single points without and with spin–orbit coupling, in the DFT code, 5 runs (2 to 7 atoms): 3 to 32 s each on 4 vCPUs (AMD EPYC).", "CCSD(T) in a triple-zeta basis, and MP2 in a quadruple-zeta one, in the DFT code, 3 runs (5 to 7 atoms): 81 to 211 s each on 16 vCPUs (AMD EPYC).", "CCSD(T) in a triple-zeta basis, and MP2 in a quadruple-zeta one, in the DFT code, 2 runs (2 atoms): 3 s each on 4 vCPUs (AMD EPYC).", "search for the saddle point, with the learned potential OrbMol-v2 (7 atoms): 92 s on 4 vCPUs (AMD EPYC).", "PBE0-D3(BJ) saddle search and vibrations, in the DFT code (7 atoms): 802 s on 8 vCPUs (AMD EPYC)."]}